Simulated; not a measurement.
{"formula": "K2PO4", "space_group": "P2_1/c", "property": "relaxed structure and formation energy", "method": {"name": "r²SCAN", "program": "dft", "known_error": "On oxides and halides in our tests, it missed measured formation enthalpies by 0.07 eV per atom and volumes by 1% on average. Its competing phases and elements may have used one too. Put on one zero, their energies agreed within 0.13 meV per atom in nine of ten, but about one magnetic run in fifty ended in another state."}, "notes": ["A learned potential took the relaxation's first steps, and DFT finished it. No distortion of lower symmetry was looked for, except any that an order of spins or orbitals brings, so the crystal may be unstable against one.", "The hull is built from a list of measured and predicted phases of these elements, in the same method. Most of those were relaxed by a learned potential and then loosely by DFT, which in a few left the potential's cell as it was.", "A label such as K1 counts that element's sites, in the structure's order.", "The formation energy is relative to bcc K, black P (measured enthalpies usually start from red P or else from white P, which lies higher) and O₂ molecules.", "Our list of phases has no other structure of this formula, so none was compared.", "The gap in r²SCAN is typically 20 to 30% too narrow, by our tests."], "structure": {"cell": {"a": 5.886, "b": 10.195, "c": 7.349, "beta": 99.56}, "sites": [["K", "4e", 0.2379, 0.23, 0.4734], ["K", "4e", 0.2519, 0.5841, 0.3285], ["P", "4e", 0.277, 0.5756, 0.7796], ["O", "4e", 0.0688, 0.651, 0.8177], ["O", "4e", 0.2248, 0.0536, 0.1793], ["O", "4e", 0.3913, 0.5378, 0.9995], ["O", "4e", 0.4568, 0.6557, 0.7042]], "relaxed_in": "r²SCAN", "before_relaxation": {"source": "a calculated one from the Materials Project", "space_group": "P2_1/c", "cell": {"a": 5.977, "b": 10.384, "c": 7.491, "beta": 99.12}, "sites": [["K", "4e", 0.237, 0.2314, 0.4739], ["K", "4e", 0.2518, 0.5845, 0.3278], ["P", "4e", 0.2791, 0.575, 0.7804], ["O", "4e", 0.0729, 0.6507, 0.8191], ["O", "4e", 0.2251, 0.0528, 0.1814], ["O", "4e", 0.39, 0.5382, 0.998], ["O", "4e", 0.4579, 0.654, 0.7046]]}}, "values": {"formation_energy_eV_per_atom": -2.239, "energy_above_hull_meV_per_atom": 36, "cohesive_energy_eV_per_atom": 4.59, "band_gap_eV": 4.3, "gap_is_direct": false, "least_direct_gap_eV": 4.35, "density_g_per_cm3": 2.64, "volume_Å3_per_atom": 15.53, "magnetic_order": "none", "dimensions_of_bonding": 3, "is_polar": false, "nearest_neighbours_Å": {"O–O": 1.49, "P–O": 1.51, "K–O": 2.66}, "neighbours": {"K1": "8 O at 2.66 to 2.91 Å", "K2": "9 O at 2.72 to 3.13 Å [1 more O at 3.67 Å]", "P": "4 O (2 at 1.51, 1 at 1.52 and 1 at 1.69 Å)", "O1": "1 P at 1.51 Å and 4 K at 2.68 to 3.13 Å", "O2 and O4": "1 P at 1.51 to 1.52 Å and 5 K at 2.66 to 3.11 Å", "O3": "1 O at 1.49 Å, 1 P at 1.69 Å (O–O–P 109°) and 3 K (1 at 2.72, 1 at 2.87 and 1 at 2.91 Å)"}, "shortest_distances_of_other_pairs_Å": {"K–P": 3.3, "K–K": 3.64}, "lowest_mixture_of_other_formulas": [{"formula": "K4P2O7", "space_group": "C2", "share_of_atoms": 0.929, "formation_energy_eV_per_atom": -2.448, "structure_is_by_analogy": true}, {"formula": "O2", "space_group": "C2/m", "share_of_atoms": 0.071, "formation_energy_eV_per_atom": -0.028, "structure_is_from": "the Materials Project"}], "energy_above_that_mixture_meV_per_atom": 36}, "notes_on_the_results": {"notes": ["The relaxed crystal is itself among the listed phases, one from the Materials Project, and the Materials Project or the COD lists a sample in its space group.", "No moments survive from a start with parallel spins.", "The band gap is indirect, from a point near k = (0.1, 0, −0.4) to the zone-boundary point k = (0.5, 0, 0). The least direct gap lies at the zone-boundary point k = (0.5, 0, 0). Here k is in the reciprocal axes of the conventional cell."]}, "run_times": {"relaxation_and_ground_state": ["The learned potential PET-MAD, first guess at the structure, which DFT may not use (28 atoms): 23 s on 4 vCPUs (AMD EPYC).", "r²SCAN single point, 2 runs (28 atoms): 11 s (24 k-points, spin-polarised) and 14 s (90 k-points) on 16 vCPUs (AMD EPYC).", "r²SCAN relaxation (28 atoms, 24 k-points, 10 steps): 15 s on 16 vCPUs (AMD EPYC).", "r²SCAN single point with band energies, 2 runs (28 atoms, 24 k-points): 25 s (bands at 82 k-points) and 30 s (bands at 26 k-points) on 16 vCPUs.", "Together these used 27 vCPU-minutes."]}}